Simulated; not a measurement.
{"title": "Selective deposition: a molecule's loss from a full layer of SiMe₃(NEt₂) [(diethylamino)trimethylsilane] on amorphous Al₂O₃ with 7.2 OH per nm², by H₂ [hydrogen]", "notation": "A star marks what is bound to the surface. Where an atom or a bond is called the face's, it may be the layer's.", "scope": "Only a few sorts of loss were searched, and “the by-product” is whatever leaves the layer. No other isomer of what leaves was searched.", "series": [{"series": "Selective deposition: a molecule's loss from a layer of SiMe₃(NEt₂) [(diethylamino)trimethylsilane] on each surface, by H₂ [hydrogen]", "what_changes": "the surface"}, {"series": "Selective deposition: a molecule's loss from a layer of each inhibitor on amorphous Al₂O₃ with 7.2 OH per nm², by H₂ [hydrogen]", "what_changes": "the inhibitor"}, {"series": "Selective deposition: a molecule's loss from a layer of SiMe₃(NEt₂) [(diethylamino)trimethylsilane] on amorphous Al₂O₃ with 7.2 OH per nm², by each co-reactant", "what_changes": "the co-reactant"}], "method": {"slab": "The slab was cut from a glass that the learned potential PET-MAD-S 1.6 quenched from the melt, and that r²SCAN+rVV10 relaxed to zero stress. Its lower part is held, and carries three split water molecules. That potential placed the water, and annealed the slab, and r²SCAN+rVV10 then chose among several forms. It carries a layer of SiC₃H₉ from SiMe₃(NEt₂), held by Si–O bonds, in place of some of the face's H (SiMe₃(NEt₂) + H* → SiC₃H₉* + C₄H₁₁N), with 3 in the cell, or 2.7 per nm². Learned potentials proposed that packing, and it's full by our own criterion. For each sort of loss up to three molecules were tried, from the half that the potential finds better held (or the nearest pairs, for a disulfide), and the easiest is given. A weaker one may go sooner, and the last ones later. For this record DFT relaxed all but the 52 held atoms of the slab's 147 (Al₃₆Si₃C₉H₃₈O₆₁), in a periodic cell of 10.36 by 10.70 Å at 90° (1.11 nm²) that is 30 Å high.", "dft": "Plane-wave PAW DFT, with a cutoff of 540 eV (around which the plane waves fade out), the Γ point alone, Gaussian smearing of 0.01 eV and a dipole correction. Each gas is one molecule in a box, at the same cutoff. Structures were converged on r²SCAN+rVV10's own forces, to 0.03 eV/Å unless a doubt says otherwise, by our optimiser, in which a learned potential only chooses the next point. Each energy is then a single point with a search for lower electronic states, magnetic ones included. The values in HSE06-D3(BJ), optB88-vdW, rev-vdW-DF2 and ωB97M-V are such single points on r²SCAN+rVV10's structures, and not those methods' own minima or saddles.", "search_for_poses": "The bound state is the lowest unreacted one that the searches for reactions met, so only places near the reacting sites were tried.", "search_for_reactions": "The sorts of reaction were chosen by rule, from the molecule's groups and the face's sites. Each was searched with the potential PET-MAD (PET-MAD-S 1.6, learned from r²SCAN without spin), with D3(BJ) added, from many docked starts at a few sites of each kind, by climbing from half-made bonds and by driving them. DFT followed the likeliest paths of the likeliest sorts, going by their tops and by how firmly their products are held. A product is its own path's, and a lower one may lie at another site. A saddle has a negative curvature in DFT, and was followed down on both sides. No barrier was searched for between the gas, the bound state and a path's own start. A lower path, or another reaction altogether, may exist.", "warnings": "The optimiser's points go through the program's interface for dynamics, which can warn of a trajectory's energy whenever the search jumps to an unrelated structure. A real change of electronic state at a given structure shows against its single point, and is then listed as a doubt.", "states": "All of these are r²SCAN+rVV10's, unless a key names another method. An atom's number is its place in the cell, and a bonded neighbour is any atom within about 1.3 times the sum of the covalent radii, which at a saddle can be a mere contact. Energies count from the surface before the step, with any arriving gas far away. An imaginary wavenumber is from DFT's curvature along a direction that the optimiser's model gave, so its size is a lower limit. A slab's gap and edges are those of the whole thin slab at its k-points, surface states and underside included, so they aren't the material's own. Where a molecule has no bound empty level, its LUMO is a state of its box. The dipole is the whole cell's, and is positive where its positive end is on top. Lists of vibrations hold the other atoms still, and so can give a smaller imaginary one. Positions are those of the molecule and the atoms that hold it, with the vacuum along +z."}, "known_errors": ["This method's transition states missed our check against measurements: r²SCAN+rVV10 put 18 of 19, mostly of small molecules on silicon and metals, lower against the gas than experiments do, and was off by 0.38 eV on average (76% of their mean size, or 3.7 decades in a rate at 250 °C), and rev-vdW-DF2 by 0.30 eV (59%). A second check judged r²SCAN+rVV10's mean errors by pass marks that we fixed beforehand. Its measurements are mostly of small molecules, and its desorptions mostly of weakly bound ones, near 200 K. The 55 free-energy barriers to desorption from metals were 22% off, mostly too high, which passes, but is no better than guessing one value for all (rev-vdW-DF2 was 30% off, mostly too low, and misses). Without Au and Ag r²SCAN+rVV10's error is 32%, which would miss. The 31 on bare oxides and graphite were 18% off, which passes (rev-vdW-DF2 was 29% off, and misses). The 20 prefactors of desorption were 1.5 decades off, mostly too high, which only just passes, but is no better than guessing one value for all. The 16 free-energy barriers to a first reaction on metals were 26% off, mostly too low, which misses (rev-vdW-DF2 was 26% off, mostly too low, and misses). The 14 free-energy barriers to a layer's decomposition on metals were 51% off, mostly too high, which misses, and is no better than guessing one value for all (rev-vdW-DF2 was 50% off, and misses). The worst was four times too high, in a perfect layer that left its fragments no free site, and 3 more layers gave no value. The 10 chances that a precursor reacts at a collision were 4.2 decades off, too high in 8, which misses, and is no better than guessing one value for all (rev-vdW-DF2 was 4.0 decades off, too high in 8, and misses). About half of those references are our estimates from the dose that saturates a face, whereas the calculation is for its best site. The 12 chances that H₂ or CH₄ reacts at a collision with a metal were 1.6 decades off, too high in 12, which passes (rev-vdW-DF2 was 1.0 decades off, too high in 10, and passes). The 43 full layers' densities were 27% off, which misses. On metals the outcome was right for 42 of 43 molecules that react on heating, and 18 of 27 that leave whole, which misses. Another 5 of its slowest cases hadn't ended. No rate was checked for a precursor of Mo, Ru or Hf, on a native oxide, or for any precursor on a layer.", "Outside the rates, energies are electronic ones, extrapolated to no smearing, with no zero-point, thermal or entropy terms and no spin–orbit coupling. They hold for this slab and coverage, and the slab's size wasn't varied for this case.", "The layer is one small, perfect patch, and its neighbours' rearranging adds noise to every energy. A molecule beside a gap, a step or an earlier loss may go much sooner. One that has made further bonds to the face or to its neighbours, which this layer leaves out, may go much later.", "These are calculated steps on ideal slabs, and no forecast of whether or where a film grows, even where the methods agree. A rule that we built on such steps called 22 of 50 published cases of selective deposition rightly (44%), where always saying “no selectivity” gets 25.", "The Al₂O₃ slab isn't in its lowest form. The values here count from the slab as it was prepared, unless they say otherwise."], "doubts": ["This is one patch of 1.1 nm² of one glass, whose sites differ from each other and from other patches'."], "binding": {"value": {"quantity": "adsorption energy, which is negative where it binds. With its sign turned it's the barrier to desorption, if none lies in the way of adsorption", "eV": {"r²SCAN+rVV10": -0.05, "HSE06-D3(BJ)": -0.07, "optB88-vdW": -0.08, "rev-vdW-DF2": -0.05, "ωB97M-V": -0.07}, "agreement": "The slab's 5 methods with dispersion agree on the sign, and span 0.03 eV, about a value near zero."}, "held_by": "no bond or hydrogen bond, going by distances", "shortest_distances_Å": {"its H to the face's Si": 3.21}, "states": {"the surface alone": {"bonded_neighbours_Å": {"Si109": "O105 1.62, C110 1.87, C118 1.87, C114 1.87", "H142": "C140 1.09"}, "bader_charges_e": {"Si109": 3.07, "H142": 0.03}, "gap_eV": {"r²SCAN+rVV10": 4.24, "HSE06-D3(BJ)": 5.14}, "band_edges_from_the_vacuum_eV": {"r²SCAN+rVV10": {"highest_filled": -6.38, "lowest_empty": -2.14}, "HSE06-D3(BJ)": {"highest_filled": -7.05, "lowest_empty": -1.92}}, "dipole_e_Å": -0.26}, "the free molecule": {"bonded_neighbours_Å": {"H148": "H149 0.74", "H149": "H148 0.74"}, "bader_charges_e": {"H148": 0.0, "H149": 0.0}, "homo_lumo_gap_eV": {"r²SCAN+rVV10": 10.91, "HSE06-D3(BJ)": 11.49}}, "the bound molecule": {"bonded_neighbours_Å": {"Si109": "O105 1.62, C110 1.87, C118 1.87, C114 1.87", "H142": "C140 1.09", "H148": "H149 0.74", "H149": "H148 0.74"}, "bader_charges_e": {"Si109": 3.07, "H142": 0.03, "H148": -0.02, "H149": 0.02, "sum over the atoms from the gas": 0.0}, "gap_eV": {"r²SCAN+rVV10": 4.24, "HSE06-D3(BJ)": 5.14}, "dipole_e_Å": -0.27}}, "vibrations": {"method": "r²SCAN+rVV10, harmonic, with imaginary wavenumbers written as negative", "moving_atoms": "H2", "zero_point_energy_less_the_reactants_eV": 0.05, "wavenumbers_per_cm": [4384, 302, 206, 177, 131, 95]}, "positions_Å": "O105 10.05 2.56 17.34; Si109 11.43 2.06 18.01; C110 12.61 3.49 18.21; C114 11.19 1.29 19.71; C118 12.15 0.73 16.90; C140 6.70 3.69 18.13; H142 7.69 4.13 18.08; H148 9.57 4.64 20.10; H149 9.65 4.31 19.44"}, "reactions": [{"sort": "the group's replacement by the co-reactant", "equation": "C₃H₉OSi* + H₂ → C₃H₁₀OSi + H*", "reacting_bonds": {"where_the_path's_search_began": "at an Al atom bonded to five O, for the second molecule that was tried", "bonds_to_form": ["H149–O107", "H148–Al73"], "bonds_to_break": ["H148–H149"], "bonds_free_to_break_or_stay": ["O107–Al73"]}, "outcome": "One saddle was found on the path.", "values": [{"quantity": "barrier, from the bound molecule to the highest saddle", "eV": {"r²SCAN+rVV10": 1.63, "HSE06-D3(BJ)": 1.59, "optB88-vdW": 1.77, "rev-vdW-DF2": 1.67, "ωB97M-V": 1.74}, "agreement": "The slab's 5 methods with dispersion span 0.18 eV, or 11% of r²SCAN+rVV10's value."}, {"quantity": "energy of the highest saddle, from the reactants apart", "eV": {"r²SCAN+rVV10": 1.57, "HSE06-D3(BJ)": 1.52, "optB88-vdW": 1.69, "rev-vdW-DF2": 1.62, "ωB97M-V": 1.67}, "agreement": "The slab's 5 methods with dispersion agree on the sign, and span 0.17 eV, or 11% of r²SCAN+rVV10's value."}, {"quantity": "reaction energy with all the products on the surface, from the reactants apart", "eV": {"r²SCAN+rVV10": 0.97, "HSE06-D3(BJ)": 0.87, "optB88-vdW": 1.05, "rev-vdW-DF2": 0.99, "ωB97M-V": 0.92}, "agreement": "The slab's 5 methods with dispersion agree on the sign, and span 0.18 eV, or 19% of r²SCAN+rVV10's value."}, {"quantity": "reaction energy with the by-product in the gas, from the reactants apart", "eV": {"r²SCAN+rVV10": 2.24, "HSE06-D3(BJ)": 2.22, "optB88-vdW": 2.39, "rev-vdW-DF2": 2.09, "ωB97M-V": 2.29}, "agreement": "The slab's 5 methods with dispersion agree on the sign, and span 0.30 eV, or 13% of r²SCAN+rVV10's value."}, {"quantity": "desorption energy of the by-product, which includes the surface's relaxation afterwards, with no barrier searched for", "eV": {"r²SCAN+rVV10": 1.27, "HSE06-D3(BJ)": 1.35, "optB88-vdW": 1.35, "rev-vdW-DF2": 1.09, "ωB97M-V": 1.38}, "agreement": "The slab's 5 methods with dispersion agree on the sign, and span 0.29 eV, or 23% of r²SCAN+rVV10's value."}], "states": [{"state": "the path's start", "is": "a minimum", "energy_eV": -0.01, "lengths_Å": {"H149–O107": 2.57, "H148–Al73": 4.25, "H148–H149": 0.74, "O107–Al73": 1.77}}, {"state": "the saddle", "is": "a saddle", "energy_eV": 1.57, "lengths_Å": {"H149–O107": 1.17, "H148–Al73": 1.78, "H148–H149": 1.1, "O107–Al73": 1.92}, "angles_deg": {"H148–H149–O107": 145, "Al73–O107–H149": 68, "H149–H148–Al73": 76, "O107–Al73–H148": 71}, "imaginary_wavenumber_per_cm": 983, "bonded_neighbours_Å": {"Al73": "H148 1.78, H149 1.85, O57 1.82, O82 1.91, O107 1.92, O76 1.94, O85 2.02", "O107": "H149 1.17, Si122 1.67, Al73 1.92", "H148": "Al73 1.78", "H149": "O107 1.17, Al73 1.85"}, "bader_charges_e": {"Al73": 2.59, "O107": -1.54, "H148": -0.6, "H149": 0.46}, "gap_eV": {"r²SCAN+rVV10": 4.6, "HSE06-D3(BJ)": 5.43}, "dipole_e_Å": 0.13}, {"state": "the path's end", "is": "a minimum", "energy_eV": 0.97, "lengths_Å": {"H149–O107": 0.97, "H148–Al73": 1.7, "H148–H149": 2.43, "O107–Al73": 2.01}, "bonded_neighbours_Å": {"Al73": "H148 1.70, O57 1.85, O76 1.90, O82 1.98, O85 1.98, O107 2.01", "O107": "H149 0.97, Si122 1.72, Al73 2.01", "H148": "Al73 1.70, Al65 1.85", "H149": "O107 0.97"}, "bader_charges_e": {"Al73": 2.58, "O107": -1.48, "H148": -0.79, "H149": 0.61}, "gap_eV": {"r²SCAN+rVV10": 4.45, "HSE06-D3(BJ)": 5.36}, "dipole_e_Å": 0.22, "other_bonds_since_the_reactants": "Al65–H148 formed"}, {"state": "the surface after the step", "is": "a minimum", "lengths_Å": {"H148–Al73": 1.68}, "bonded_neighbours_Å": {"Al73": "H148 1.68, O57 1.80, O76 1.85, O85 1.89, O82 1.94", "H148": "Al73 1.68, Al65 1.88"}, "bader_charges_e": {"Al73": 2.56, "H148": -0.79}, "gap_eV": {"r²SCAN+rVV10": 4.44, "HSE06-D3(BJ)": 5.38}, "band_edges_from_the_vacuum_eV": {"r²SCAN+rVV10": {"highest_filled": -6.33, "lowest_empty": -1.89}, "HSE06-D3(BJ)": {"highest_filled": -7.07, "lowest_empty": -1.69}}, "dipole_e_Å": -0.12, "other_bonds_since_the_reactants": "Al65–H148 formed, and O74–Al83 parted"}, {"state": "the leaving gas", "is": "a molecule of SiC₃H₁₀O", "lengths_Å": {"H149–O107": 0.96}, "bonded_neighbours_Å": {"O107": "H149 0.96, Si122 1.66", "H149": "O107 0.96"}, "bader_charges_e": {"O107": -1.43, "H149": 0.58}, "homo_lumo_gap_eV": {"r²SCAN+rVV10": 6.59, "HSE06-D3(BJ)": 6.98}}], "vibrations_at_its_top": {"method": "r²SCAN+rVV10, harmonic, with imaginary wavenumbers written as negative", "moving_atoms": "C3H11AlOSi", "zero_point_energy_less_the_reactants_eV": 0.15, "wavenumbers_per_cm": [3111, 3104, 3097, 3096, 3088, 3074, 3016, 3011, 2998, 1904, 1671, 1464, 1456, 1451, 1445, 1440, 1435, 1346, 1274, 1267, 1266, 1121, 942, 892, 859, 851, 797, 762, 754, 693, 685, 666, 635, 549, 420, 381, 336, 315, 281, 261, 223, 211, 198, 179, 159, 134, 114, 67, 62, 46, -946]}, "positions_Å": {"the saddle": "O57 2.76 8.51 12.99; Al73 2.99 8.32 14.79; O76 3.46 6.44 14.91; O82 1.14 8.05 15.21; O85 3.49 10.27 14.69; O107 3.52 8.57 16.62; Si122 3.42 7.83 18.11; C123 3.95 9.06 19.41; H124 3.93 8.60 20.40; H125 3.28 9.92 19.45; H126 4.96 9.43 19.23; C127 1.64 7.37 18.39; H128 1.50 6.95 19.38; H129 0.99 8.25 18.33; H130 1.27 6.63 17.67; C131 4.57 6.37 18.14; H132 4.29 5.62 17.40; H133 4.59 5.90 19.12; H134 5.60 6.70 17.91; H148 4.77 8.34 14.87; H149 4.45 8.47 15.91", "the surface after the step": "O57 2.74 8.55 12.86; Al65 5.19 6.31 14.33; Al73 3.15 8.20 14.57; O76 3.48 6.43 15.00; O82 1.31 8.10 15.18; O85 3.64 9.95 15.09; H148 4.79 8.14 14.16"}}, {"sort": "the group's removal with the co-reactant", "equation": "C₃H₉Si* + H₂ → C₃H₁₀Si + H*", "reacting_bonds": {"where_the_path's_search_began": "with its hydrogen going to an O atom bonded to one Al and one Si, for the first molecule that was tried", "bonds_to_form": ["Si109–H148", "H149–O105"], "bonds_to_break": ["H148–H149", "Si109–O105"]}, "outcome": "One saddle was found on the path.", "values": [{"quantity": "barrier, from the bound molecule to the highest saddle", "eV": {"r²SCAN+rVV10": 2.19, "HSE06-D3(BJ)": 2.16, "optB88-vdW": 2.27, "rev-vdW-DF2": 2.18, "ωB97M-V": 2.29}, "agreement": "The slab's 5 methods with dispersion span 0.13 eV, or 6% of r²SCAN+rVV10's value."}, {"quantity": "energy of the highest saddle, from the reactants apart", "eV": {"r²SCAN+rVV10": 2.14, "HSE06-D3(BJ)": 2.08, "optB88-vdW": 2.19, "rev-vdW-DF2": 2.13, "ωB97M-V": 2.21}, "agreement": "The slab's 5 methods with dispersion agree on the sign, and span 0.13 eV, or 6% of r²SCAN+rVV10's value."}, {"quantity": "reaction energy with all the products on the surface, from the reactants apart", "eV": {"r²SCAN+rVV10": 1.06, "HSE06-D3(BJ)": 0.98, "optB88-vdW": 1.05, "rev-vdW-DF2": 1.0, "ωB97M-V": 1.06}, "agreement": "The slab's 5 methods with dispersion agree on the sign, and span 0.08 eV, or 8% of r²SCAN+rVV10's value."}, {"quantity": "reaction energy with the by-product in the gas, from the reactants apart", "eV": {"r²SCAN+rVV10": 1.42, "HSE06-D3(BJ)": 1.39, "optB88-vdW": 1.52, "rev-vdW-DF2": 1.26, "ωB97M-V": 1.49}, "agreement": "The slab's 5 methods with dispersion agree on the sign, and span 0.26 eV, or 18% of r²SCAN+rVV10's value."}, {"quantity": "desorption energy of the by-product, which includes the surface's relaxation afterwards, with no barrier searched for", "eV": {"r²SCAN+rVV10": 0.36, "HSE06-D3(BJ)": 0.4, "optB88-vdW": 0.47, "rev-vdW-DF2": 0.25, "ωB97M-V": 0.43}, "agreement": "The slab's 5 methods with dispersion agree on the sign, and span 0.22 eV, or 61% of r²SCAN+rVV10's value."}], "states": [{"state": "the saddle", "is": "a saddle", "energy_eV": 2.14, "lengths_Å": {"Si109–H148": 1.79, "H149–O105": 1.07, "H148–H149": 1.24, "Si109–O105": 1.79}, "angles_deg": {"H149–H148–Si109": 77, "O105–Si109–H148": 72, "H148–H149–O105": 131, "Si109–O105–H149": 81}, "imaginary_wavenumber_per_cm": 757, "bonded_neighbours_Å": {"O105": "H149 1.07, Al75 1.78, Si109 1.79", "Si109": "O105 1.79, H148 1.79, C110 1.88, C114 1.89, C118 1.92", "H148": "Si109 1.79", "H149": "O105 1.07"}, "bader_charges_e": {"O105": -1.56, "Si109": 2.99, "H148": -0.63, "H149": 0.54}, "gap_eV": {"r²SCAN+rVV10": 2.9, "HSE06-D3(BJ)": 3.61}, "dipole_e_Å": -0.51}, {"state": "the path's end", "is": "a minimum", "energy_eV": 1.06, "lengths_Å": {"Si109–H148": 1.49, "H149–O105": 0.96, "H148–H149": 2.93, "Si109–O105": 3.2}, "bonded_neighbours_Å": {"O105": "H149 0.96, Al75 1.73", "Si109": "H148 1.49, C110 1.87, C118 1.88, C114 1.88", "H148": "Si109 1.49", "H149": "O105 0.96"}, "bader_charges_e": {"O105": -1.42, "Si109": 2.9, "H148": -0.71, "H149": 0.57}, "gap_eV": {"r²SCAN+rVV10": 4.32, "HSE06-D3(BJ)": 5.22}, "dipole_e_Å": -0.39}, {"state": "the surface after the step", "is": "a minimum", "lengths_Å": {"H149–O105": 0.96}, "bonded_neighbours_Å": {"O105": "H149 0.96, Al75 1.73", "H149": "O105 0.96"}, "bader_charges_e": {"O105": -1.43, "H149": 0.57}, "gap_eV": {"r²SCAN+rVV10": 4.38, "HSE06-D3(BJ)": 5.3}, "band_edges_from_the_vacuum_eV": {"r²SCAN+rVV10": {"highest_filled": -6.58, "lowest_empty": -2.2}, "HSE06-D3(BJ)": {"highest_filled": -7.27, "lowest_empty": -1.98}}, "dipole_e_Å": -0.28}]}], "rates": {"about": "Rates are by transition-state theory, from each named method's energies on r²SCAN+rVV10's structures, with a value for each temperature. The spread is the range of the methods' logarithms. rev-vdW-DF2 and optB88-vdW are close kin, so their agreement shows little. Gases are ideal, with their translation, rigid rotation, symmetry number and spin. Calculated vibrations are r²SCAN+rVV10's harmonic ones, of the whole molecule and of the surface's light atoms that it engages. A small imaginary one counts as real, and any under 50 cm⁻¹ is raised to that. Estimated vibrations come from a rule of ours, which turns a gas's rigid motions into soft vibrations and is fitted to calculated ones, so their prefactors are only typical ones. On 919 calculated states, most of them outside that fit, it misses the free energy's thermal part by 12% on average (about 13-fold in a rate at 280 °C), and by far more with bulky ligands, so it's shifted to match a like calculated state where there is one. Every site is taken to cover 0.2 nm², to match the calculated one, to ignore its neighbours and to trap each molecule that strikes it while it's empty. Desorption follows from that by detailed balance. “At once” marks a constant over kT/h, about 10¹³ s⁻¹, where this theory fails and no spread is given. A reaction's rate is how fast an unreacted site is converted for good, if that were its only reaction. A layer's group that leaves as a molecule counts as lost only once it's in the gas. The rate includes the wait for a molecule, so it can't exceed the collisions, and methods that all reach that limit may still differ on the barrier. Tunnelling, other conformers and a weakly bound molecule's free gliding are left out, so the spread isn't the whole error. These are single steps on an ideal face, and not rates of growth.", "celsius": [150, 250, 350, 450], "gas_pressure_Pa": 10, "log10_collisions_with_a_site_per_second": [5.3, 5.2, 5.2, 5.1], "the_whole_molecule": {"vibrations": "calculated", "entropy_of_adsorption_J_per_mol_K_at_250_C_and_1_bar": -73, "desorption": {"log10_rate_constant_per_second": {"r²SCAN+rVV10": ["at once", "at once", 13.1, 13.0], "rev-vdW-DF2": ["at once", "at once", 13.1, 13.0], "optB88-vdW": [12.9, 12.9, 12.9, 12.8], "HSE06-D3(BJ)": ["at once", 13.0, 12.9, 12.9], "ωB97M-V": ["at once", 13.0, 12.9, 12.9], "spread": [null, null, 0.2, 0.2]}}, "log10_share_of_sites_taken_if_it_did_not_react": {"r²SCAN+rVV10": [-8.0, -8.0, -7.9, -7.9], "rev-vdW-DF2": [-8.0, -8.0, -7.9, -7.9], "optB88-vdW": [-7.7, -7.7, -7.7, -7.7], "HSE06-D3(BJ)": [-7.8, -7.8, -7.8, -7.8], "ωB97M-V": [-7.7, -7.8, -7.8, -7.7], "spread": [0.3, 0.3, 0.2, 0.2]}}, "reactions": [{"equation": "C₃H₉OSi* + H₂ → C₃H₁₀OSi + H*", "vibrations": "calculated", "over_its_transition_state_from_the_bound_molecule": {"log10_prefactor_per_second_at_250_C": 10.2, "arrhenius_activation_energy_eV_at_250_C": {"r²SCAN+rVV10": 1.62, "rev-vdW-DF2": 1.67, "optB88-vdW": 1.77, "HSE06-D3(BJ)": 1.58, "ωB97M-V": 1.74}, "log10_rate_constant_per_second": {"r²SCAN+rVV10": [-9.1, -5.4, -2.9, -1.1], "rev-vdW-DF2": [-9.7, -5.9, -3.3, -1.4], "optB88-vdW": [-10.8, -6.8, -4.1, -2.1], "HSE06-D3(BJ)": [-8.7, -5.0, -2.6, -0.8], "ωB97M-V": [-10.5, -6.5, -3.8, -1.9], "spread": [2.1, 1.8, 1.5, 1.3]}}, "log10_reverse_rate_constant_per_second": {"r²SCAN+rVV10": [7.0, 8.1, 8.9, 9.4], "rev-vdW-DF2": [6.7, 7.9, 8.7, 9.3], "optB88-vdW": [6.5, 7.7, 8.5, 9.1], "HSE06-D3(BJ)": [6.5, 7.7, 8.5, 9.1], "ωB97M-V": [5.2, 6.7, 7.7, 8.4], "spread": [1.8, 1.4, 1.2, 1.0]}, "desorption_of_its_by_product": {"log10_prefactor_per_second_at_250_C": 18.4, "arrhenius_activation_energy_eV_at_250_C": {"r²SCAN+rVV10": 1.15, "rev-vdW-DF2": 0.97, "optB88-vdW": 1.22, "HSE06-D3(BJ)": 1.23, "ωB97M-V": 1.26}, "log10_rate_constant_per_second": {"r²SCAN+rVV10": [4.7, 7.3, 9.1, 10.4], "rev-vdW-DF2": [6.8, 9.0, 10.5, 11.6], "optB88-vdW": [3.8, 6.6, 8.5, 9.8], "HSE06-D3(BJ)": [3.7, 6.6, 8.4, 9.8], "ωB97M-V": [3.4, 6.3, 8.2, 9.6], "spread": [3.4, 2.7, 2.3, 2.0]}}, "log10_chance_that_a_colliding_molecule_reacts_before_it_leaves": {"r²SCAN+rVV10": [-24.6, -19.4, -16.2, -14.2], "rev-vdW-DF2": [-23.2, -19.1, -16.4, -14.5], "optB88-vdW": [-26.5, -20.8, -17.3, -15.0], "HSE06-D3(BJ)": [-24.4, -19.2, -15.9, -13.8], "ωB97M-V": [-25.3, -20.0, -16.9, -14.8], "spread": [3.3, 1.7, 1.4, 1.2]}, "log10_rate_per_site_per_second_if_it_were_the_only_reaction": {"r²SCAN+rVV10": [-19.4, -14.2, -11.0, -9.0], "rev-vdW-DF2": [-17.9, -13.8, -11.2, -9.3], "optB88-vdW": [-21.2, -15.6, -12.1, -9.9], "HSE06-D3(BJ)": [-19.1, -14.0, -10.7, -8.7], "ωB97M-V": [-20.0, -14.8, -11.7, -9.7], "spread": [3.3, 1.8, 1.4, 1.2]}}, {"equation": "C₃H₉Si* + H₂ → C₃H₁₀Si + H*", "vibrations": "calculated and estimated", "over_its_transition_state_from_the_bound_molecule": {"log10_prefactor_per_second_at_250_C": 10.2, "log10_rate_constant_per_second": {"r²SCAN+rVV10": [-16.5, -11.4, -7.9, -5.4], "rev-vdW-DF2": [-16.4, -11.3, -7.8, -5.4], "optB88-vdW": [-17.4, -12.1, -8.6, -6.0], "HSE06-D3(BJ)": [-16.1, -11.0, -7.6, -5.2], "ωB97M-V": [-17.6, -12.3, -8.7, -6.1], "spread": [1.5, 1.3, 1.1, 0.9]}}, "log10_rate_per_site_per_second_if_it_were_the_only_reaction": {"r²SCAN+rVV10": [-24.5, -19.4, -15.9, -13.3], "rev-vdW-DF2": [-24.4, -19.2, -15.8, -13.2], "optB88-vdW": [-25.1, -19.8, -16.3, -13.7], "HSE06-D3(BJ)": [-23.8, -18.8, -15.4, -12.9], "ωB97M-V": [-25.4, -20.0, -16.4, -13.8], "spread": [1.6, 1.2, 1.0, 0.9]}}]}, "run_times": ["r²SCAN+rVV10 relaxation, with the learned potential PET-MAD choosing the steps, 9 runs (134 to 149 atoms): 53 to 283 s each on 16 vCPUs (AMD EPYC, Intel Xeon).", "r²SCAN+rVV10 single point, with a search for lower electronic states, 15 runs (134 to 149 atoms): 36 to 176 s each on 16 vCPUs (AMD EPYC, Intel Xeon).", "r²SCAN+rVV10 relaxation of a molecule in the DFT code, with the learned potential PET-MAD choosing the steps, 3 runs (2 to 15 atoms): 13 to 36 s each on 8 vCPUs (AMD EPYC, Intel Xeon).", "r²SCAN+rVV10 single point of a molecule in the DFT code, with a search for lower electronic states, 3 runs (2 to 15 atoms): 18 to 42 s each on 8 vCPUs (AMD EPYC, Intel Xeon).", "search for the step's paths with the learned potential PET-MAD and D3(BJ), 2 runs (149 atoms): 2,135 to 4,435 s each on 32 vCPUs (AMD EPYC, Intel Xeon).", "r²SCAN+rVV10 search for saddles and their ends in the DFT code, with the learned potential PET-MAD choosing the steps, 2 runs (149 atoms): 539 to 813 s each on 16 vCPUs (AMD EPYC).", "anneals by molecular dynamics, and relaxations with a learned potential, and not DFT, 2 runs (134 to 135 atoms): 41 to 67 s each on one shared H100.", "rev-vdW-DF2 single point of a molecule in the DFT code, with a search for lower electronic states, 3 runs (2 to 15 atoms): 10 to 31 s each on 8 vCPUs (AMD EPYC, Intel Xeon).", "optB88-vdW single point of a molecule in the DFT code, with a search for lower electronic states, 3 runs (2 to 15 atoms): 10 to 27 s each on 8 vCPUs (AMD EPYC, Intel Xeon).", "HSE06-D3(BJ) single point of a molecule in the DFT code, with a search for lower electronic states, 3 runs (2 to 15 atoms): 9 to 42 s each on 8 vCPUs (AMD EPYC, Intel Xeon).", "ωB97M-V single point of a molecule in the DFT code, with a search for lower electronic states, 3 runs (2 to 15 atoms): 25 to 111 s each on 8 vCPUs (AMD EPYC, Intel Xeon).", "rev-vdW-DF2 single point, with a search for lower electronic states (147 atoms): 61 s on 16 vCPUs (Intel Xeon).", "optB88-vdW single point, with a search for lower electronic states (147 atoms): 62 s on 16 vCPUs (Intel Xeon).", "HSE06-D3(BJ) single point, with a search for lower electronic states (147 atoms): 163 s on 16 vCPUs (AMD EPYC).", "ωB97M-V single point, with a search for lower electronic states (147 atoms): 573 s on 16 vCPUs (AMD EPYC).", "rev-vdW-DF2 single points on 4 structures in the DFT code, with a search for lower electronic states, 2 runs (149 atoms): 254 to 367 s each on 16 vCPUs (AMD EPYC, Intel Xeon).", "optB88-vdW single points on 4 structures in the DFT code, with a search for lower electronic states, 2 runs (149 atoms): 179 to 317 s each on 16 vCPUs (AMD EPYC).", "HSE06-D3(BJ) single points on 4 structures in the DFT code, with a search for lower electronic states, 2 runs (149 atoms): 635 to 905 s each on 16 vCPUs (AMD EPYC, Intel Xeon).", "ωB97M-V single points on 4 structures in the DFT code, with a search for lower electronic states, 2 runs (149 atoms): 1,981 to 4,120 s each on 16 vCPUs (AMD EPYC, Intel Xeon).", "r²SCAN+rVV10 force constants by finite differences in the DFT code, 9 runs (134 to 149 atoms): 142 to 1,214 s each on 16 vCPUs (AMD EPYC, Intel Xeon).", "r²SCAN+rVV10 force constants by finite differences in the DFT code, 2 runs (2 to 15 atoms): 25 to 1,841 s each on 8 vCPUs (AMD EPYC, Intel Xeon)."]}